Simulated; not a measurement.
{"formula": "Sn2O(SO4)", "space_group": "P-42_1c", "property": "point defect", "of": {"defect": "Li on Sn's site", "site": ["Sn", "8e", 0.0154, 0.2896, 0.757]}, "method": {"name": "r²SCAN supercell at one k-point, searched from several starting structures in PBEsol, relaxed in VASP, given its energies by single points in our DFT code, corrected for its size, and set against HSE06's band edges", "program": "VASP 6.6.1 for the supercells' structures, with our DFT code for their energies, our DFT code for the band edges and the permittivity, and pydefect 0.10.1 for the correction", "known_error": "Twenty-four acceptors' levels were 0.26 eV from measured ones on average, and mostly too deep, and localised holes were up to 0.8 eV too deep; formation energies were 0.5 eV off for Schottky and Frenkel pairs, nearly all in halides, and a like calculation of neutral oxygen vacancies was 0.8 eV off. All those tests but the oxygen vacancies' had VASP's energies for the supercells, and not our DFT code's. The cells weren't relaxed again in our DFT code, which would usually change the energies only slightly. A capture's relaxation and emission peak are more sensitive to that."}, "notes": ["Charges from +1 to −1 were calculated, in a supercell of 128 atoms whose images lie 14.2 Å apart. There, at one mean-value k-point, away from Γ, VASP relaxed eleven defect structures with PBEsol, and then, with r²SCAN, the best at each charge that the defect held. A relaxation stops, often at its first step in the second functional, once it is predicted to gain under 4 meV more in the first or 8 meV in the second, and that gain is counted. One that runs out of steps may have up to 50 meV left. The size correction (after Kumagai and Oba) uses a static permittivity of 15.7 to 17.3 by axis. Of two sites it is on the one that is lowest at a charge of −1, by 0.28 eV in PBEsol. Its other charges were started only there, and on another site its levels may differ.", "The remaining notes are on the crystal's structure and ground state.", "The gap in r²SCAN is typically 20 to 30% too narrow, by our tests."], "caution": "Some of these results are doubtful; see the notes after them.", "values": {"host_band_gap_eV": 4.59, "stable_charges": [1, 0, -1], "transition_levels": [{"charges": "+1/0", "above_valence_band_eV": null, "below_conduction_band_eV": null}, {"charges": "0/-1", "above_valence_band_eV": 1.32, "below_conduction_band_eV": 3.27, "kind": "hole localised at the defect"}], "formation_energy_with_fermi_level_at_valence_band_top_eV": {"+1": null, "0": 0.36, "-1": 1.68}, "formation_energy_with_fermi_level_in_mid_gap_eV": -0.62, "growth_for_these_energies": {"favours_the_defect": "most", "chemical_potentials_from_elements_at_0_K_eV": {"Li": -3.71, "Sn": -2.16}, "in_equilibrium_with": ["the phases into which the crystal would decompose, in its place", "elemental S", "solid SnO₂ from the Materials Project", "solid Li₂SO₄ from the Materials Project"]}, "unpaired_electrons": {"+1": null, "0": 1, "-1": 0}, "capture_of_a_carrier": {"charge_before": 0, "captures": "electron", "zero_phonon_line_eV": 3.27, "relaxation_energy_eV": 1.28, "mean_phonon_energy_meV": 58, "huang_rhys_factor": null, "classical_barrier_to_nonradiative_capture_eV": 0.77, "emission_peak_if_radiative_eV": 1.99, "emission_width_at_300_K_eV": 0.71}}, "structure": {"cell": {"a": 10.979, "c": 8.974}, "sites": [["Sn", "8e", 0.005, 0.1618, 0.1337], ["Sn", "8e", 0.0154, 0.2896, 0.757], ["S", "8e", 0.2072, 0.7925, 0.5078], ["O", "8e", 0.0169, 0.1266, 0.8881], ["O", "8e", 0.102, 0.8322, 0.5989], ["O", "8e", 0.1521, 0.321, 0.438], ["O", "8e", 0.1583, 0.7151, 0.0055], ["O", "8e", 0.1653, 0.1871, 0.65]], "relaxed_in": "r²SCAN", "starting_structure": "a calculated one from the Materials Project"}, "ground_state": {"method": "r²SCAN", "program": "our DFT code", "energy_above_hull_meV_per_atom": 164, "magnetic_order": "none"}, "notes_on_the_results": {"notes": ["Aligned by the mean electrostatic potential, HSE06's valence-band top lies 0.38 eV below r²SCAN's, and its conduction-band bottom 0.27 eV above r²SCAN's, whose gap is 3.94 eV with the supercell's settings. These values leave out spin–orbit coupling, which narrows the ground state's gap by 0.02 eV. Unless it is said below, a deep level stays put while those edges move, so its depth changes by that edge's shift.", "The formation energies and levels are from single points in our DFT code with r²SCAN, at the same k-point, on the structures that VASP relaxed: the perfect cell's and the defect's at charges of +1, 0 and −1, and also as the trapped hole distorts it. The elements' energies are our DFT code's too, as the chemical potentials are. The structures, the spins, the orbitals that decide which states count and the relaxation that follows a capture are VASP's. So are r²SCAN's own gap and band edges above, and the energy by which the perfect crystal traps a carrier, which therefore compares only roughly with the energies here.", "The level (+1/0) isn't settled, since if the localised hole comes out too deep, it comes out too near the valence band. At the level (0/−1) the hole is localised on a single Sn (one with 4 O neighbours). Its energy is taken from the orbital that it empties, in the distorted cell with that orbital filled, since r²SCAN would spread it out, and moves with the valence-band top from r²SCAN to HSE06.", "At a charge of −1, it has 4 O at 1.90 to 2.40 Å, where Sn had 4 O at 2.14 to 2.50 Å, and lies 0.6 Å off the site. At a charge of +1, it has 4 O at 1.89 to 2.27 Å, where Sn had 4 O at 2.14 to 2.50 Å (of which 1 O is now 3.40 Å away), and lies 0.4 Å off the site, and 2 O atoms have moved 2.0 Å off their sites. At a charge of 0 the defect has the localised hole. 56% of its orbital is on one Sn, with 24% in all on three O nearby. The Sn's 4 bonds to O, of 2.10 to 2.45 Å, shorten by between 0.09 and 0.20 Å. The Sn moves 0.26 Å relative to those neighbours.", "These energies put the crystal 164 meV per atom above its competing phases of other formulas, so it is taken as level with them, which narrows the chemical potentials' range or fixes them.", "At a charge of 0 the defect can capture an electron from the conduction-band bottom, which frees 3.27 eV. The atoms then move, by 5.8 amu^½ Å in mass-weighted distance, and give 1.28 eV to phonons, so the emission peaks at 1.99 eV. Of that relaxation, 0.34 eV is the correction for the cell's size, mostly for the ions' polarisation beyond it. The motion and its forces are only those within the cell. By the forces that set off that motion, the phonons' mean energy is 58 meV, and so the Huang–Rhys factor is 22. That makes the band 0.64 eV wide at half its height in the cold, and 0.71 eV at 300 K. The two states' parabolas cross 0.77 eV up, which is the classical barrier to capture without light. Any error in HSE06's gap passes into these energies. Stiff modes rule the phonons' mean energy, and far softer ones the atoms' motion, so that Huang–Rhys factor can't be trusted. The electron is taken from its band's edge, though by this method it first traps itself in this crystal, by 0.81 eV, which would lower the zero-phonon line by as much. In our tests in GaN, this method's emission peaks were 0.15 to 0.9 eV too low.", "By this method a hole also traps itself in the perfect crystal, by 1.01 eV, so no more than the rest of its depth binds it to the defect.", "O₂ is taken as no richer than at 1000 K and 1 bar, and all else is at 0 K. With the Fermi level near enough to the valence-band top, or less than 2.91 eV below the conduction-band bottom, its energy is below zero, so it would form until it had pushed the Fermi level back. No growth is in equilibrium with so unstable a crystal. Its own atoms' chemical potentials are on average 0.16 eV higher than those that are used, and one element's may be many times that, which would shift the formation energies, but not the levels.", "The charge 0 is stable by only 0.12 eV, which is within this method's error, so it may not be stable at all. This Li has no valence electron left to give once the defect's charge is −1, so at +1 the further holes are on the host's atoms. Only the nearest neighbours are listed, so longer bonds may be left out. HSE06 often makes so wide a gap too narrow, by a few tenths of an eV or, in the widest, by over 2 eV, so levels may lie further from one edge or both than is given, and one just inside the true gap may be missed. The edges' error also passes into the formation energies of charged states, and of those with a shallow or localised carrier.", "With two or more holes, this defect may have a lower structure than the search found, since two O atoms can then bond, and not every pair was tried. So the values that this is likeliest to change aren't given, and the others are for the structures that were found.", "The remaining notes are on the crystal's structure and ground state.", "Learned potentials relaxed some other structures of this formula and put them higher, and DFT didn't calculate them, so one may still be lower."]}, "run_times": {"this_property": ["Our DFT code, r²SCAN single point, 2 runs (64 atoms): 30 s (3×3×3 k-mesh) and 2.2 min (54 k-points) on 4 vCPUs (Intel Xeon).", "Our DFT code, HSE06 single point (64 atoms, 4 k-points): 5.3 min on 32 vCPUs (Intel Xeon).", "Our DFT code, r²SCAN single point with band energies (64 atoms, 16 k-points, bands at 4 k-points): 25 s on 16 vCPUs (Intel Xeon).", "Our DFT code, r²SCAN DFPT Γ-point phonons, permittivity and Born charges with their ground state (64 atoms, 3×3×3 k-mesh, further k-points of its own for the field's response): 9.2 min on 16 vCPUs (AMD EPYC).", "pydefect, finite-size charge corrections, 19 runs: 2 to 3 s each on 4 vCPUs (AMD EPYC), summing to 43 s.", "Our DFT code, r²SCAN single point, 5 runs (128 atoms, 1 k-point): from 55 s to 6.1 min (spin-polarised) on 4 vCPUs (Intel Xeon), summing to 18 min.", "Our DFT code, r²SCAN single point with band energies (64 atoms, 16 k-points, bands at 12 k-points): 5.3 min on 4 vCPUs (Intel Xeon).", "Its runs, timed or not, include those on the perfect crystal, and any on an element, but not those behind its hull of competing phases."]}}